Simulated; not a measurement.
{"formula": "K3CeU2S6", "space_group": "C2/m", "property": "Bader charges", "method": {"name": "r²SCAN+rVV10, with Bader's analysis of the density", "program": "our DFT code", "known_error": "In our tests on over 100 crystals, our DFT code's and VASP's mean charges of an element differed by 0.01 e in the median, and by about 0.3 e at most, in perchlorates, where our DFT code's match a calculation with all the electrons."}, "notes": ["A Bader charge is not an oxidation state: in a salt it's usually smaller, and in an alloy it also counts how the atoms share the space.", "Our own script averages the atoms' charges, and gives any maximum of the density on a bond between two like atoms of a non-metal or metalloid to those atoms.", "The values leave out spin–orbit coupling.", "The remaining notes are on the crystal's structure and ground state.", "r²SCAN leaves the 4f electron of trivalent Ce at the Fermi level, which can make an insulator a metal. A partly filled 4f shell has several states in r²SCAN, and a calculation can end in one that is up to 0.1 eV per atom above the lowest.", "A partly filled 5f shell has several states in r²SCAN, and a calculation can end in one that is up to 0.1 eV per atom above the lowest, with another gap and another ranking of the magnetic orders.", "The ground state's moments on uranium are the spins alone, without the orbital moments that spin–orbit coupling brings. The real moments on uranium, and their order, may be quite different, or they may vanish.", "r²SCAN puts the filled 5f levels of uranium too high and the empty ones too low, so the real gap may be much wider than r²SCAN's.", "With spin–orbit coupling a gap in r²SCAN+rVV10 is usually too narrow, so it needn't be nearer the real one than the gap without.", "r²SCAN+rVV10 can choose the wrong magnetic order, or give one to a crystal that really has none."], "caution": "The crystal's structure or ground state is in some doubt; see the notes after the results.", "values": {"mean_charges_e": {"K": 0.8, "Ce": 1.82, "U": 1.94, "S": -1.35}, "mean_basin_volumes_Å3": {"K": 21.0, "Ce": 20.9, "U": 21.6, "S": 33.4}}, "structure": {"cell": {"a": 7.201, "b": 12.472, "c": 7.675, "beta": 108.22}, "sites": [["K", "2a", 0, 0, 0], ["K", "4g", 0, 0.3348, 0], ["Ce", "2d", 0, 0.5, 0.5], ["U", "4h", 0, 0.1668, 0.5], ["S", "4i", 0.2315, 0, 0.7095], ["S", "8j", 0.2392, 0.3308, 0.71]], "relaxed_in": "r²SCAN+rVV10", "starting_structure": "a calculated one from the Alexandria database"}, "ground_state": {"method": "r²SCAN+rVV10", "program": "our DFT code", "energy_above_hull_meV_per_atom": 0, "magnetic_order": "ferromagnetic", "kind_of_order_is_decided_in_this_method": false}, "notes_on_the_results": {"notes": ["The remaining notes are on the crystal's structure and ground state.", "The magnetic order is undecided, since an order that lay near or below parallel spins in rougher runs has no final run on this structure."]}, "run_times": {"this_property": ["Our DFT code, r²SCAN+rVV10 single point with Bader charges, with its SCF unconverged (24 atoms, 144 k-points, spin-polarised): 9.0 min on 16 vCPUs (AMD EPYC).", "Our DFT code, r²SCAN+rVV10 single point with Bader charges (24 atoms, 144 k-points, spin-polarised): 34 min on 32 vCPUs (Intel Xeon).", "Together these used 20 vCPU-hours."]}}